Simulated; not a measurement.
{"formula": "Sc6GeS5", "space_group": "C2/m", "property": "relaxed structure and formation energy", "method": {"name": "r²SCAN", "program": "dft", "known_error": "On compounds other than oxides and halides in our tests, it missed measured formation enthalpies by 0.06 eV per atom and volumes by 1.6% on average. Its competing phases and elements may have used any of our builds. Put on one zero, their energies agreed within 0.13 meV per atom in nine of ten, but about one magnetic run in fifty ended in another state."}, "notes": ["A learned potential took the relaxation's first steps, and DFT finished it. No distortion of lower symmetry was looked for, except any that an order of spins or orbitals brings, so the crystal may be unstable against one.", "The hull is built from a list of measured and predicted phases of these elements, in the same method. Most of those were relaxed by a learned potential and then loosely by DFT, which in a few left the potential's cell as it was.", "In our tests the cohesive energies of 22 transition metals missed by 0.4 eV per atom on average, and a compound carries its elements' errors in proportion.", "The states at the Fermi level are averaged over about 0.1 eV.", "A label such as Sc1 counts that element's sites, in the structure's order.", "The formation energy is relative to hcp Sc (ferromagnetic in r²SCAN, unlike the real metal; the moments lower that metal by about 40 meV per Sc atom), diamond Ge and orthorhombic S₈.", "Our list of phases has no other structure of this formula, so none was compared."], "structure": {"cell": {"a": 6.452, "b": 11.171, "c": 6.451, "beta": 109.49}, "sites": [["Sc", "4i", 0.25, 0, 0.7514], ["Sc", "8j", 0.2507, 0.3341, 0.7507], ["Ge", "2a", 0, 0, 0], ["S", "2d", 0, 0.5, 0.5], ["S", "4g", 0, 0.3332, 0], ["S", "4h", 0, 0.1674, 0.5]], "relaxed_in": "r²SCAN", "before_relaxation": {"source": "a calculated one from the Alexandria database", "space_group": "C2/m", "cell": {"a": 6.456, "b": 11.174, "c": 6.47, "beta": 109.35}, "sites": [["Sc", "4i", 0.2511, 0, 0.7506], ["Sc", "8j", 0.2498, 0.3329, 0.7495], ["Ge", "2a", 0, 0, 0], ["S", "2d", 0, 0.5, 0.5], ["S", "4g", 0, 0.3331, 0], ["S", "4h", 0, 0.1665, 0.5]]}}, "values": {"formation_energy_eV_per_atom": -1.938, "energy_above_hull_meV_per_atom": 7, "cohesive_energy_eV_per_atom": 5.51, "band_gap_eV": 0.0, "states_at_fermi_level_per_eV_per_atom": 0.43, "unenhanced_sommerfeld_coefficient_mJ_per_K2_per_mol_of_atoms": 1.01, "density_g_per_cm3": 3.81, "volume_Å3_per_atom": 18.26, "magnetic_order": "none", "dimensions_of_bonding": 3, "is_polar": false, "nearest_neighbours_Å": {"Sc–Ge": 2.62, "Sc–S": 2.63}, "neighbours": {"Sc1": "1 Ge at 2.63 Å and 5 S (2 at 2.63 and 3 at 2.64 Å)", "Sc2": "1 Ge at 2.62 Å and 5 S (4 at 2.63 and 1 at 2.64 Å)", "Ge": "6 Sc (4 at 2.62 and 2 at 2.63 Å) [octahedron]", "S1": "6 Sc (4 at 2.63 and 2 at 2.64 Å)", "S2": "6 Sc at 2.63 Å", "S3": "6 Sc (2 at 2.63 and 4 at 2.64 Å)"}, "shortest_distances_of_other_pairs_Å": {"Sc–Sc": 3.71}, "lowest_mixture_of_other_formulas": [{"formula": "Sc4GeS3", "space_group": "I4/mmm", "share_of_atoms": 0.667, "formation_energy_eV_per_atom": -1.856, "structure_is_from": "Alexandria"}, {"formula": "ScS", "space_group": "P6_3/mmc", "share_of_atoms": 0.333, "formation_energy_eV_per_atom": -2.123, "structure_is_by_analogy": true}], "energy_above_that_mixture_meV_per_atom": 7}, "notes_on_the_results": {"notes": ["Through its 5 S, each Sc shares edges with 8 Sc, and corners with 9 Sc (Sc–S–Sc 89 to 180°). That count leaves out Ge.", "The relaxed crystal is itself among the listed phases, one from Alexandria.", "No lower state came from starting with parallel spins."]}, "run_times": {"relaxation_and_ground_state": ["The learned potential PET-MAD, first guess at the structure, which DFT may not use (12 atoms): 11 s on 4 vCPUs (Intel Xeon).", "r²SCAN single point, 5 runs (12 atoms): from 11 s (36 k-points, spin-polarised) to 32 s (8×8×8 k-mesh) on 4 vCPUs (Intel Xeon), summing to 1.7 min.", "r²SCAN relaxation (12 atoms, 192 k-points, 4 steps): 1.8 min on 4 vCPUs (AMD EPYC 7R43).", "r²SCAN single point with band energies (12 atoms, 6×6×6 k-mesh, bands at 282 k-points): 29 s on 4 vCPUs (AMD EPYC 9R45).", "Together these used 16 vCPU-minutes."]}}